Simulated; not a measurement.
{"formula": "C6H6CdN4", "space_group": "P-1", "property": "band gap", "method": {"name": "HSE06, without phonons or spin–orbit coupling, but for the values that name the coupling", "program": "dft", "known_error": "In our tests on crystals other than halides to which it gave 4 to 6 eV, HSE06 missed 14 measured band gaps by 0.4 eV on average, nearly always too narrow, and 28 edges of absorption by as much, either way."}, "notes": ["HSE06's band edges were sought on its k-mesh, at points where the ground state's bands lie at or near their edges, and where its own levels pointed to a narrower gap. So a place that symmetry doesn't fix is usually taken from those bands, and is only rough.", "Coordinates of k are in the reciprocal axes of the conventional cell."], "caution": "The crystal's structure or ground state is in some doubt; see the notes after the results.", "structure": {"cell": {"a": 8.02, "b": 8.535, "c": 13.694, "alpha": 88.8, "beta": 77.57, "gamma": 63.37}, "sites": [["Cd", "1a", 0, 0, 0], ["Cd", "1h", 0.5, 0.5, 0.5], ["Cd", "2i", 0.2652, 0.1163, 0.2987], ["C", "2i", 0.0343, 0.6831, 0.6304], ["C", "2i", 0.1129, 0.0418, 0.7561], ["C", "2i", 0.1913, 0.1979, 0.8407], ["C", "2i", 0.1679, 0.1426, 0.5849], ["C", "2i", 0.2148, 0.2427, 0.7439], ["C", "2i", 0.2338, 0.5739, 0.9109], ["C", "2i", 0.2584, 0.0817, 0.1408], ["C", "2i", 0.2664, 0.5398, 0.1779], ["C", "2i", 0.3223, 0.8635, 0.3653], ["C", "2i", 0.4348, 0.2297, 0.3463], ["C", "2i", 0.4138, 0.4579, 0.8593], ["C", "2i", 0.4206, 0.6886, 0.9223], ["N", "2i", 0.1264, 0.0733, 0.8474], ["N", "2i", 0.1642, 0.1421, 0.6913], ["N", "2i", 0.188, 0.5804, 0.591], ["N", "2i", 0.2179, 0.0637, 0.0669], ["N", "2i", 0.2401, 0.7173, 0.9502], ["N", "2i", 0.3675, 0.7309, 0.4014], ["N", "2i", 0.4889, 0.3065, 0.389], ["N", "2i", 0.4698, 0.4668, 0.1327], ["H", "2i", 0.0718, 0.9463, 0.7335], ["H", "2i", 0.0563, 0.2664, 0.5691], ["H", "2i", 0.101, 0.5656, 0.9208], ["H", "2i", 0.1446, 0.0337, 0.5627], ["H", "2i", 0.217, 0.2449, 0.9056], ["H", "2i", 0.1907, 0.6669, 0.15], ["H", "2i", 0.2595, 0.3353, 0.7078], ["H", "2i", 0.2142, 0.4505, 0.1569], ["H", "2i", 0.2428, 0.5539, 0.2594], ["H", "2i", 0.3074, 0.1258, 0.5426], ["H", "2i", 0.4701, 0.3322, 0.8178], ["H", "2i", 0.4755, 0.7767, 0.9396]], "relaxed_in": "r²SCAN+rVV10", "starting_structure": "a measured one from the Crystallography Open Database"}, "values": {"band_gap_eV": 5.65, "gap_type": "direct", "valence_top_at": "near k = (0.41, 0.25, 0.31)", "conduction_bottom_at": "near k = (0.41, 0.25, 0.31)", "least_direct_gap_eV": 5.65, "band_gap_with_spin_orbit_eV": 5.65}, "ground_state": {"method": "r²SCAN+rVV10", "program": "dft", "energy_above_hull_meV_per_atom": 231, "band_gap_eV": 4.73, "magnetic_order": "none"}, "notes_on_the_results": {"notes": ["The valence bands are as high at the zone-boundary point k = (0.5, 0.5, 0.5), to within 0.01 eV.", "Spin–orbit coupling doesn't change the gap in r²SCAN on this structure, and so is taken not to change HSE06's.", "The remaining notes are on the crystal's structure and ground state.", "Its volume ends 7% smaller than in the measured structure from which it began."]}, "run_times": {"this_property": ["HSE06 single point with band energies (68 atoms, 12 k-points, bands at 8 k-points): 51 s on 32 vCPUs (AMD EPYC).", "r²SCAN single point, 2 runs (68 atoms): 11 s (18 k-points) and 41 s (60 k-points) on 16 vCPUs (AMD EPYC).", "r²SCAN single point with band energies, 2 runs (68 atoms, 18 k-points): 26 s (bands at 53 k-points) and 51 s (bands at 96 k-points) on 16 vCPUs (AMD EPYC).", "r²SCAN+SOC single point with band energies (68 atoms, 18 k-points, with a search for the band edges over many further k-points): 49 s on 16 vCPUs (AMD EPYC).", "Together these used 75 vCPU-minutes.", "Of these, the runs added for a study of the band edges with spin–orbit coupling (methods run: r²SCAN, r²SCAN+SOC) used 47 vCPU-minutes.", "A calculation may also rest on runs that weren't added for it."]}}